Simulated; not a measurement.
{"material": "amorphous SiO₂/largely crystalline HfO₂ with an oxide layer of 50% Mg and 50% Sr, at 10.9×10¹⁴ cations/cm²", "family": "thinner and thicker dipole layers between amorphous silica and largely crystalline hafnia", "design": {"dopant": "Mg", "codopant": "Sr", "share": 50, "cations": 12}, "added_cations_1e14_per_cm2": {"Mg": 5.44, "Sr": 5.44}, "method": "Learned potentials made this structure. NEP89 quenched the two films, and PET-MAD relaxed them, and then, with every mass set to 25 u, melted the middle of the stack at 5000 K, held it at 3200 K for 4.5 ps, cooled it to 1400 K in 9 ps and then to 100 K, and relaxed it. r²SCAN at 500 eV (PAW, Γ point, dipole correction) then relaxed it for up to 12 steps, towards 0.12 eV/Å. Atoms tagged 0 stayed where the potentials put them, and those tagged 2 moved as one body. The undoped stacks' and crystalline oxides' values were calculated beforehand in the DFT code, with the same PAW files. A threshold shift is the vacuum step of a blank, which is the same stack with a layer of HfO₂, less this stack's. The blank's layer has as many cations as this one. What HSE06 adds to the blank is taken from a blank with eight. No cell was tested for whether bonds still join the silica to the hafnia.", "check_against_measurements": "At this dose the method failed its check. With La, Al and Y, mean shifts from the blank were 0.37 V off, where predicting no shift gives 0.29, though the three came out in the measured order. From the stack with no layer, which wasn't the check's zero, they were 0.20 V off. The measured values were interpolated or scaled from other doses, and the other elements and quantities are unchecked at this one. Measured with Mg alone, in other stacks: −0.2 V (Ritzenthaler et al., ICICDT 2015) and −0.5 V (Sato et al., VLSI Symposium 2008), both at unknown doses. Measured with Sr alone, in other stacks: the most negative of five caps of unknown dose (Kirsch et al., Applied Physics Letters, 2008), whose shifts were 0.25 to 0.6 V in size (Sivasubramani et al., VLSI Symposium 2007).", "limits": "There is no silicon channel, gate metal or fixed charge, and the layer was put at the interface by hand. The potentials have no explicit long-range electrostatics. PET-MAD's energies favour large dipoles more than r²SCAN's do, so it probably exaggerates differences between layers. The slab's free faces can set its gap. The melt's height is fixed by an assumed volume for each oxide, which the added thickness mostly repeats.", "note": "This is one small glass. Its step scatters from glass to glass by 0.6 to 1.2 V, depending on the layer, so only the mean of many is a prediction. A state's shares are as the DFT code divides it among the atoms, and another division would give other shares.", "zero_of_the_shifts": "The blank only adds HfO₂ to HfO₂, which should shift nothing, yet its vacuum step lies 0.41 ± 0.05 V from that of the stack with no layer, for an unknown cause. So the zero of these shifts is unsure by about that much, and those from the blank were mostly more negative than the measured ones.", "threshold_shift_of_all_cells_V": {"mean": -1.234, "standard_error": 0.091, "cells": 128, "mean_from_the_stack_with_no_layer": -0.824}, "r2SCAN": {"vacuum_step_hafnia_less_silica_eV": -2.224, "slab_gap_eV": 2.535, "highest_filled_state_shares": {"O": 0.94, "Si": 0.03, "Hf": 0.0, "Mg": 0.02, "Sr": 0.0}, "lowest_empty_state_shares": {"O": 0.42, "Si": 0.0, "Hf": 0.56, "Mg": 0.01, "Sr": 0.01}, "threshold_shift_V": 0.754, "largest_force_left_eV_per_angstrom": 0.101, "dopants": {"Mg": {"effective_coordination_number": 3.92, "oxygen_bond_angstrom": 2.011, "share_of_its_oxygens_on_Si": 0.73, "share_of_its_oxygens_on_Hf": 0.32}, "Sr": {"effective_coordination_number": 5.46, "oxygen_bond_angstrom": 2.584, "share_of_its_oxygens_on_Si": 0.55, "share_of_its_oxygens_on_Hf": 0.52}}, "Si_O_Si_bridges": 39, "oxygens_on_one_Si": 18, "O_O_bonds": 0}, "structure_from_the_learned_potentials": {"cell_angstrom": [10.5, 10.5, 30.0], "elements": "O O O O O Si Si O Si Si Si O Si Si O O O Si O Si Si O O Si Si Si O O O O O Si O O O O O O O O Si O O O Si O O O O O O O O Si O O O Si Si O Si Si Si O Si O Si O O O O O Hf O O O Hf O Hf O O O O O O O Hf O O O Hf Hf O O O O Hf O O O O O O Hf Hf O Hf O Hf O O Hf O O Hf Hf O O Hf O Hf O Hf O Hf O Hf O O Hf O Hf O O Hf O O O O O O O Hf Hf Mg O O O Sr O Mg O Sr Mg Sr Sr O Sr Mg O O Mg Mg O O O Sr O", "tags": "101011000000111100101101001100010011001110100001010111001011010010110110211222221212112212212221212111111112222111222112211211122212121221211211111111111111111111111111", "positions_angstrom": [[9.118, 7.696, 10.097], [6.463, 9.793, 5.446], [7.532, 8.003, 12.204], [7.145, 3.904, 5.827], [6.418, 1.01, 13.245], [9.354, 0.77, 9.207], [5.062, 9.721, 6.284], [4.737, 3.018, 6.37], [2.286, 0.317, 6.364], [1.471, 7.931, 7.633], [6.609, 5.971, 8.72], [3.157, 4.156, 8.1], [1.816, 9.198, 14.716], [8.979, 4.03, 12.223], [1.148, 8.165, 9.204], [4.803, 8.522, 16.538], [5.326, 6.929, 8.345], [5.747, 4.28, 6.562], [1.922, 9.94, 16.178], [3.699, 2.698, 7.56], [10.488, 8.54, 10.287], [3.228, 0.567, 10.93], [3.79, 0.089, 5.728], [6.019, 2.507, 12.66], [8.681, 3.822, 6.395], [6.807, 9.943, 8.714], [10.037, 10.099, 10.068], [8.392, 9.71, 14.404], [4.597, 8.189, 6.175], [6.177, 4.528, 8.113], [0.676, 4.201, 8.739], [3.916, 1.882, 10.324], [8.748, 3.639, 8.015], [8.982, 10.395, 5.507], [7.381, 3.467, 12.442], [6.901, 6.282, 10.288], [1.889, 9.407, 7.076], [8.011, 6.479, 7.999], [9.884, 2.126, 9.891], [7.706, 0.725, 9.212], [2.201, 4.289, 9.416], [4.516, 2.015, 8.779], [1.972, 5.68, 12.92], [9.978, 0.842, 7.723], [9.97, 1.032, 6.108], [5.452, 10.163, 7.824], [8.366, 7.775, 5.684], [2.614, 2.981, 10.373], [2.732, 6.909, 7.381], [0.642, 8.33, 11.727], [0.962, 0.732, 5.5], [8.675, 7.238, 15.545], [3.427, 7.679, 11.619], [3.107, 6.136, 11.78], [9.45, 2.54, 5.748], [2.49, 1.681, 7.238], [4.569, 6.066, 15.348], [7.912, 9.303, 6.025], [4.504, 7.727, 15.146], [6.67, 8.938, 9.957], [9.066, 6.73, 6.739], [7.589, 7.757, 10.651], [4.341, 6.862, 7.035], [4.889, 5.607, 6.13], [9.33, 8.721, 15.251], [9.337, 5.275, 6.057], [9.746, 3.636, 9.302], [2.917, 8.008, 14.786], [0.046, 7.358, 7.069], [2.468, 5.578, 10.309], [9.2, 4.396, 10.617], [7.828, 9.237, 7.659], [9.576, 9.413, 23.014], [0.09, 1.778, 15.952], [9.371, 6.196, 20.877], [0.189, 0.664, 22.734], [6.907, 7.663, 24.105], [5.756, 2.413, 24.544], [4.317, 2.411, 23.024], [2.948, 9.405, 24.486], [2.695, 2.985, 14.899], [0.504, 5.914, 24.55], [7.906, 4.182, 15.95], [5.757, 5.917, 24.544], [0.44, 4.796, 16.492], [6.737, 10.452, 19.926], [6.908, 4.164, 24.11], [2.947, 5.908, 24.498], [3.984, 9.391, 20.918], [0.189, 4.162, 22.737], [9.573, 2.414, 23.016], [7.316, 7.326, 20.542], [2.911, 0.662, 22.539], [5.436, 4.161, 22.728], [2.948, 2.404, 24.503], [10.392, 6.841, 17.948], [9.575, 5.914, 23.013], [9.607, 2.429, 20.923], [0.504, 2.411, 24.554], [5.579, 7.698, 19.716], [9.254, 0.899, 18.549], [4.275, 0.082, 18.322], [2.753, 4.416, 17.631], [7.118, 3.256, 17.561], [1.426, 5.677, 18.478], [1.117, 9.423, 18.766], [9.18, 5.617, 16.628], [5.438, 7.66, 22.718], [4.319, 5.91, 23.023], [2.914, 7.649, 22.538], [8.195, 2.417, 24.482], [3.597, 7.462, 20.255], [5.551, 8.257, 14.065], [8.331, 8.011, 19.063], [1.656, 7.659, 24.123], [1.654, 4.158, 24.13], [8.164, 4.163, 22.525], [7.004, 5.364, 20.491], [0.365, 0.34, 17.422], [8.164, 0.668, 22.525], [6.905, 0.664, 24.107], [4.231, 5.641, 20.839], [8.51, 0.773, 20.323], [8.195, 9.414, 24.474], [5.498, 4.119, 20.198], [4.413, 2.402, 20.722], [10.384, 8.114, 19.594], [2.912, 4.151, 22.546], [0.505, 9.411, 24.551], [4.321, 9.41, 23.016], [0.456, 4.342, 19.567], [1.656, 0.659, 24.125], [6.68, 1.584, 16.665], [0.192, 7.664, 22.729], [8.962, 4.317, 20.244], [5.756, 9.413, 24.537], [8.196, 5.917, 24.477], [9.518, 9.566, 20.872], [8.166, 7.661, 22.522], [1.509, 6.984, 20.126], [3.206, 7.041, 18.286], [5.434, 0.663, 22.722], [4.854, 0.449, 20.072], [1.543, 3.095, 16.482], [2.574, 9.328, 11.719], [5.202, 3.192, 13.882], [5.492, 4.299, 18.181], [2.143, 10.226, 13.519], [6.561, 5.994, 13.229], [7.193, 2.834, 19.712], [3.693, 4.596, 13.999], [5.14, 2.378, 11.292], [8.518, 1.764, 14.63], [6.838, 9.474, 13.244], [4.619, 1.255, 15.231], [1.586, 2.03, 12.62], [0.334, 8.414, 14.569], [6.918, 9.493, 17.536], [3.163, 9.096, 17.532], [8.54, 4.668, 18.324], [9.888, 2.853, 12.836], [4.265, 5.63, 17.252], [0.281, 6.698, 12.87], [9.16, 5.458, 12.967], [4.403, 5.307, 12.299], [9.516, 9.477, 16.669], [1.662, 2.463, 20.398], [1.676, 1.81, 18.053]]}, "structure_after_r2SCAN": {"cell_angstrom": [10.5, 10.5, 30.0], "elements": "O O O O O Si Si O Si Si Si O Si Si O O O Si O Si Si O O Si Si Si O O O O O Si O O O O O O O O Si O O O Si O O O O O O O O Si O O O Si Si O Si Si Si O Si O Si O O O O O Hf O O O Hf O Hf O O O O O O O Hf O O O Hf Hf O O O O Hf O O O O O O Hf Hf O Hf O Hf O O Hf O O Hf Hf O O Hf O Hf O Hf O Hf O Hf O O Hf O Hf O O Hf O O O O O O O Hf Hf Mg O O O Sr O Mg O Sr Mg Sr Sr O Sr Mg O O Mg Mg O O O Sr O", "tags": "101011000000111100101101001100010011001110100001010111001011010010110110211222221212112212212221212111111112222111222112211211122212121221211211111111111111111111111111", "positions_angstrom": [[9.089, 7.729, 10.079], [6.463, 9.793, 5.446], [7.503, 8.06, 12.198], [7.145, 3.904, 5.827], [6.265, 1.177, 13.102], [9.343, 0.805, 9.2], [5.062, 9.721, 6.284], [4.737, 3.018, 6.37], [2.286, 0.317, 6.364], [1.471, 7.931, 7.633], [6.609, 5.971, 8.72], [3.157, 4.156, 8.1], [1.538, 9.364, 14.502], [8.874, 4.176, 12.169], [1.122, 8.201, 9.192], [4.539, 8.918, 16.182], [5.326, 6.929, 8.345], [5.747, 4.28, 6.562], [1.636, 10.153, 15.932], [3.699, 2.698, 7.56], [10.454, 8.574, 10.258], [3.238, 0.639, 10.923], [3.79, 0.089, 5.728], [5.902, 2.698, 12.588], [8.681, 3.822, 6.395], [6.807, 9.943, 8.714], [10.029, 10.143, 10.072], [8.158, 9.951, 14.222], [4.597, 8.189, 6.175], [6.177, 4.528, 8.113], [0.676, 4.201, 8.739], [3.883, 1.958, 10.301], [8.748, 3.639, 8.015], [8.982, 10.395, 5.507], [7.272, 3.651, 12.385], [6.893, 6.3, 10.288], [1.889, 9.407, 7.076], [8.011, 6.479, 7.999], [9.866, 2.163, 9.906], [7.698, 0.739, 9.203], [2.186, 4.322, 9.382], [4.516, 2.015, 8.779], [1.933, 5.77, 12.809], [9.978, 0.842, 7.723], [9.97, 1.032, 6.108], [5.452, 10.163, 7.824], [8.366, 7.775, 5.684], [2.561, 3.02, 10.342], [2.732, 6.909, 7.381], [0.607, 8.372, 11.693], [0.962, 0.732, 5.5], [8.326, 7.495, 15.332], [3.366, 7.777, 11.477], [3.065, 6.241, 11.657], [9.45, 2.54, 5.748], [2.49, 1.681, 7.238], [4.403, 6.357, 15.142], [7.912, 9.303, 6.025], [4.26, 7.999, 14.859], [6.65, 8.962, 9.968], [9.066, 6.73, 6.739], [7.569, 7.773, 10.651], [4.341, 6.862, 7.035], [4.889, 5.607, 6.13], [9.071, 8.936, 15.054], [9.337, 5.275, 6.057], [9.737, 3.67, 9.295], [2.638, 8.171, 14.563], [0.046, 7.358, 7.069], [2.425, 5.644, 10.22], [9.166, 4.484, 10.568], [7.828, 9.237, 7.659], [9.269, 9.754, 22.671], [-0.103, 2.016, 15.698], [9.095, 6.531, 20.545], [-0.118, 1.004, 22.392], [6.601, 8.003, 23.762], [5.449, 2.753, 24.202], [4.01, 2.752, 22.682], [2.641, 9.745, 24.144], [2.535, 3.126, 14.711], [0.197, 6.254, 24.208], [7.629, 4.441, 15.632], [5.45, 6.257, 24.202], [0.219, 5.047, 16.196], [6.433, 10.786, 19.581], [6.602, 4.504, 23.768], [2.64, 6.248, 24.156], [3.7, 9.732, 20.572], [-0.117, 4.502, 22.395], [9.266, 2.754, 22.674], [7.009, 7.668, 20.202], [2.604, 1.002, 22.197], [5.13, 4.502, 22.386], [2.641, 2.744, 24.16], [10.096, 7.114, 17.631], [9.268, 6.254, 22.67], [9.311, 2.752, 20.596], [0.198, 2.751, 24.211], [5.282, 8.034, 19.361], [8.995, 1.208, 18.239], [3.997, 0.438, 17.955], [2.506, 4.692, 17.391], [6.832, 3.548, 17.261], [1.15, 5.974, 18.148], [0.872, 9.707, 18.536], [8.938, 5.842, 16.292], [5.131, 8.0, 22.376], [4.012, 6.25, 22.681], [2.607, 7.99, 22.196], [7.888, 2.757, 24.14], [3.297, 7.796, 19.922], [5.278, 8.502, 13.748], [8.036, 8.305, 18.732], [1.35, 7.999, 23.781], [1.348, 4.499, 23.787], [7.857, 4.504, 22.183], [6.726, 5.708, 20.146], [0.128, 0.607, 17.167], [7.857, 1.008, 22.182], [6.598, 1.004, 23.765], [3.955, 5.987, 20.508], [8.207, 1.098, 19.983], [7.888, 9.754, 24.132], [5.228, 4.445, 19.894], [4.127, 2.73, 20.404], [10.091, 8.384, 19.274], [2.605, 4.491, 22.203], [0.198, 9.751, 24.209], [4.014, 9.75, 22.674], [0.169, 4.651, 19.25], [1.35, 1.0, 23.783], [6.456, 1.826, 16.461], [-0.115, 8.004, 22.387], [8.689, 4.645, 19.91], [5.45, 9.754, 24.195], [7.889, 6.257, 24.134], [9.195, 9.872, 20.54], [7.859, 8.001, 22.18], [1.23, 7.258, 19.797], [2.935, 7.364, 17.955], [5.128, 1.004, 22.38], [4.554, 0.788, 19.708], [1.333, 3.339, 16.227], [2.517, 9.417, 11.611], [5.087, 3.356, 13.822], [5.223, 4.603, 17.888], [1.888, 10.372, 13.31], [6.435, 6.134, 13.239], [6.912, 3.16, 19.415], [3.544, 4.729, 13.828], [5.065, 2.594, 11.212], [8.302, 1.942, 14.464], [6.661, 9.645, 13.002], [4.391, 1.36, 15.07], [1.39, 2.108, 12.442], [0.068, 8.566, 14.404], [6.674, 9.77, 17.216], [2.917, 9.38, 17.242], [8.275, 4.943, 17.99], [9.749, 2.982, 12.772], [4.0, 5.92, 16.996], [0.233, 6.772, 12.806], [9.094, 5.588, 12.934], [4.361, 5.425, 12.183], [9.288, 9.702, 16.464], [1.39, 2.794, 20.107], [1.435, 2.073, 17.814]]}, "run_times": ["melt and quench of 2 cells with the learned potential PET-MAD, 64 runs (168 atoms): 3,238 to 5,884 s each on 4 vCPUs (AMD EPYC, Intel Xeon).", "r²SCAN relaxation, 128 runs (168 atoms): 125 to 979 s each on 16 vCPUs (AMD EPYC, Intel Xeon).", "HSE06 single point, 4 runs (168 atoms): 448 to 914 s each on 16 vCPUs (AMD EPYC, Intel Xeon)."]}